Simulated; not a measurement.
{"formula": "PbSnTe2", "space_group": "R3m", "property": "point defect", "of": {"defect": "Te on Pb's site"}, "method": {"name": "r²SCAN+rVV10 supercell at one k-point, searched from several starting structures in PBEsol, corrected for its size, and set against HSE06's band edges", "program": "VASP 6.6.1, with our DFT code for the band edges and the permittivity, and pydefect 0.10.1 for the correction", "known_error": "This sort of defect wasn't checked systematically, but donors' levels deeper than 0.1 eV were 0.4 eV from measured ones on average, and anion vacancies' 0.6 eV; formation energies were 0.5 eV off for Schottky and Frenkel pairs, nearly all in halides, and a like calculation of neutral oxygen vacancies was 0.8 eV off."}, "notes": ["Charges from +2 to 0 were calculated, in a supercell of 48 atoms whose images lie 12.2 Å apart. There, at one mean-value k-point, away from Γ, VASP relaxed ten defect structures with PBEsol, and then, with r²SCAN+rVV10, the best at each charge that the defect held. A relaxation stops, often at its first step in the second functional, once it is predicted to gain under 4 meV more in the first or 8 meV in the second, and that gain is counted. One that runs out of steps may have up to 50 meV left. The size correction (after Kumagai and Oba) uses a static permittivity of 37 to 45 by axis.", "Only the nearest neighbours are listed, so longer bonds may be left out.", "The remaining notes are on the crystal's structure and ground state.", "Without spin–orbit coupling, the gap in r²SCAN+rVV10 of a compound of Pb, Bi or Po can be far wider than the real one, as it is in PbTe and Bi₂Te₃.", "With spin–orbit coupling a gap in r²SCAN+rVV10 is usually too narrow, so it needn't be nearer the real one than the gap without."], "caution": "Some of these results are doubtful; see the notes after them.", "values": {"host_band_gap_eV": 0.53, "stable_charges": [0], "further_charges_may_be_stable": true, "transition_levels": [], "formation_energy_with_fermi_level_at_valence_band_top_eV": {"0": 0.08}, "formation_energy_with_fermi_level_in_mid_gap_eV": 0.08, "growth_for_these_energies": {"favours_the_defect": "most", "chemical_potentials_from_elements_at_0_K_eV": {"Te": -0.07, "Pb": -0.91}, "in_equilibrium_with": ["the phases into which the crystal would decompose, in its place", "solid PbTe from the Materials Project", "solid SnTe from the Materials Project", "solid Sn₄Te₅ (structure by analogy)"]}, "opposite_growth": {"chemical_potentials_from_elements_at_0_K_eV": {"Te": -0.57, "Pb": -0.41}, "in_equilibrium_with": ["the phases into which the crystal would decompose, in its place", "elemental Sn", "solid PbTe from the Materials Project", "solid SnTe from the Materials Project"], "adds_to_formation_energy_eV": 0.99}}, "structure": {"cell": {"a": 4.42, "c": 24.235}, "sites": [["Pb", "3a", 0, 0, 0], ["Sn", "3a", 0, 0, 0.172], ["Te", "3a", 0, 0, 0.5937], ["Te", "3a", 0, 0, 0.7713]], "relaxed_in": "r²SCAN+rVV10", "starting_structure": "a calculated one from the Alexandria database"}, "ground_state": {"method": "r²SCAN+rVV10", "program": "our DFT code", "energy_above_hull_meV_per_atom": 58, "magnetic_order": "none"}, "notes_on_the_results": {"notes": ["Aligned by the mean electrostatic potential, HSE06's valence-band top lies 0.09 eV below r²SCAN+rVV10's, and its conduction-band bottom 0.10 eV above r²SCAN+rVV10's, whose gap is 0.34 eV with the supercell's settings. Spin–orbit coupling is left out, and may narrow that gap by up to about 1 eV. Unless it is said below, a deep level stays put while those edges move, so its depth changes by that edge's shift.", "The defect is neutral at every Fermi level, with no level in the gap.", "At a charge of 0, it has 4 Te at 3.03 to 3.23 Å and 2 Pb at 3.43 to 3.69 Å, where Pb had 6 Te at 3.10 to 3.60 Å (of which 2 Te are now 4.06 to 4.29 Å away), and lies 1.0 Å off the site.", "These energies put the crystal 58 meV per atom above its competing phases of other formulas, so it is taken as level with them, which narrows the chemical potentials' range or fixes them.", "No run was made at a negative charge, since the search stops where PBEsol shows no level of the defect's own for more electrons, so such a state isn't ruled out.", "No growth is in equilibrium with so unstable a crystal. Its own atoms' chemical potentials are on average 0.06 eV higher than those that are used, and one element's may be many times that, which would shift the formation energies, but not the levels.", "The remaining notes are on the crystal's structure and ground state.", "Another structure of this formula, one from the Materials Project in space group R-3m, lies 53 meV per atom below the crystal."]}, "run_times": {"this_property": ["Our DFT code, r²SCAN single point, 2 runs (4 atoms): 5 s (75 k-points) and 8 s (338 k-points) on 4 vCPUs (AMD EPYC).", "Our DFT code, r²SCAN single point with band energies, 5 runs (4 atoms, 196 k-points): from 5 s (bands at 4 k-points) to 13 s (bands at 99 k-points) on 4 vCPUs (AMD EPYC), summing to 41 s.", "Our DFT code, HSE06 single point with band energies (4 atoms, 108 k-points, bands at 9 k-points): 86 s on 16 vCPUs (AMD EPYC).", "Our DFT code, r²SCAN DFPT Γ-point phonons, permittivity and Born charges with their ground state (4 atoms, 196 k-points, 784-point k-mesh for the density and further k-points of its own for the field's response): 44 s on 16 vCPUs (AMD EPYC).", "pydefect, finite-size charge corrections, 5 runs: 2 to 3 s each on 4 vCPUs, summing to 12 s.", "Its runs, timed or not, include those on the perfect crystal, and any on an element, but not those behind its hull of competing phases."]}}